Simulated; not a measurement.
{"formula": "Bi", "space_group": "Cmce", "property": "a calculation that gave no result", "of": {"calculation": "the vibrations' shifts with pressure"}, "method": {"name": "the vibrations' shifts with pressure, for the crystal as relaxed in r²SCAN+rVV10", "program": "dft"}, "caution": "The crystal's structure or ground state is in some doubt; see the notes after the results.", "structure": {"cell": {"a": 11.598, "b": 6.644, "c": 6.58}, "sites": [["Bi", "8d", 0.1999, 0, 0], ["Bi", "8f", 0, 0.1873, 0.3422]], "relaxed_in": "r²SCAN+rVV10", "starting_structure": "a calculated one from the Materials Project"}, "ground_state": {"method": "r²SCAN+rVV10", "program": "dft", "energy_above_hull_meV_per_atom": 123, "magnetic_order": "none"}, "notes_on_the_results": {"notes": ["No shifts with pressure are given, since the cell has a strain that costs next to nothing.", "The remaining notes are on the crystal's structure and ground state.", "Started from a learned potential's guess instead, DFT relaxes the crystal into another form, with space group Fmmm and 33.08 Å³ per atom, which is 44 meV per atom lower.", "The crystal lies 123 meV per atom above another structure of this formula, a measured one (COD 9009658) in space group R-3m."]}, "run_times": {"this_calculation": ["r²SCAN+rVV10 relaxation in a fixed cell, 4 runs (8 atoms, 360 k-points): from 9 s (1 step) to 42 s (12 steps) on 16 vCPUs (AMD EPYC), summing to 85 s."]}}